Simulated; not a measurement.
{"series": "The ions of Zr(SiH3)₄₋ₙ(NMe2)ₙ, in the gas", "what_changes": "the number of SiH3 ligands that NMe2 replaces, n", "about": "These values are gathered from the members' own records, and the series may have further members that aren't given here. A pair of members is compared in the methods that have both. The methods disagree on it if two put it in opposite orders, each by more than any stated margin, and it's otherwise too close to tell if one is within that margin. Signs are counted likewise. A percentage is null where the mean size is within the margin. Agreement between methods doesn't show that they're right.", "quantities": [{"quantity": "the vertical ionisation energy, in eV", "methods_and_checks": ["Single points in PySCF, in a triple-zeta basis with diffuse functions (quadruple zeta for CCSD(T)), on ωB97X-D3(BJ) structures, with a shared spin–orbit shift and, unless the value is vertical, zero-point energy. A member may never have been made. The check that follows covers only the members that are marked as within it. On 24 measured vertical ionisation energies of transition metals' compounds (d⁰ and d¹⁰ halides and oxides, metallocenes and two carbonyls), ωB97M-V is off by a mean of 0.22 eV (2.3%), which passes the limit of 5% that was set beforehand, as do its trends."], "members": [{"member": "Zr(SiH3)4", "ωB97M-V": 8.96, "PBE0-D3(BJ)": 8.65, "r²SCAN-D4": 8.48, "B2GP-PLYP-D3(BJ)": 8.86, "CCSD(T)": 9.03}, {"member": "Zr(SiH3)(NMe2)3", "ωB97M-V": 8.01, "PBE0-D3(BJ)": 7.55, "r²SCAN-D4": 7.22, "B2GP-PLYP-D3(BJ)": 7.77}, {"member": "Zr(NMe2)4", "ωB97M-V": 7.52, "PBE0-D3(BJ)": 7.03, "r²SCAN-D4": 6.68, "B2GP-PLYP-D3(BJ)": 7.3}], "agreement": {"margin": 0.05, "all methods": {"on_each_member's_sign": {"agree": 3, "disagree": 0}, "on_each_pair's_order": {"agree": 3, "disagree": 0}}, "PBE0-D3(BJ) against ωB97M-V": {"on_each_member's_sign": {"agree": 3, "disagree": 0}, "on_each_pair's_order": {"agree": 3, "disagree": 0}, "mean_difference": -0.42, "mean_absolute_difference_as_percent_of_the_mean_size": 5.1, "mean_absolute_difference_in_changes_between_members_as_percent_of_their_mean_size": 12.5}, "r²SCAN-D4 against ωB97M-V": {"on_each_member's_sign": {"agree": 3, "disagree": 0}, "on_each_pair's_order": {"agree": 3, "disagree": 0}, "mean_difference": -0.703, "mean_absolute_difference_as_percent_of_the_mean_size": 8.6, "mean_absolute_difference_in_changes_between_members_as_percent_of_their_mean_size": 25.0}, "B2GP-PLYP-D3(BJ) against ωB97M-V": {"on_each_member's_sign": {"agree": 3, "disagree": 0}, "on_each_pair's_order": {"agree": 3, "disagree": 0}, "mean_difference": -0.187, "mean_absolute_difference_as_percent_of_the_mean_size": 2.3, "mean_absolute_difference_in_changes_between_members_as_percent_of_their_mean_size": 9.7}}}, {"quantity": "the adiabatic ionisation energy, in eV", "methods_and_checks": ["Single points in PySCF, in a triple-zeta basis with diffuse functions (quadruple zeta for CCSD(T)), on ωB97X-D3(BJ) structures, with a shared spin–orbit shift and, unless the value is vertical, zero-point energy. A member may never have been made. Each ion has the lowest form that any start reached. Other isomers weren't searched for, and may lie lower. The check that follows covers only the members that are marked as within it. On 23 measured adiabatic ionisation energies of transition metals' compounds (small oxides, carbonyls, Cp compounds and three monofluorides), ωB97M-V is off by a mean of 0.22 eV (2.9%), which passes the limit of 5% that was set beforehand, as do its trends."], "members": [{"member": "Zr(SiH3)4", "note": "Zr(SiH3)4⁺ has 4 new Zr–H contacts at a bonding distance (1.95, 2.01, 2.12, 2.13 Å) and 1 new Si–Si contact at a bonding distance (2.31 Å). So this value isn't comparable with an intact ion's.", "ωB97M-V": 6.0, "PBE0-D3(BJ)": 5.84, "r²SCAN-D4": 5.99, "B2GP-PLYP-D3(BJ)": 6.02, "CCSD(T)": 6.13}, {"member": "Zr(SiH3)(NMe2)3", "ωB97M-V": 7.29, "PBE0-D3(BJ)": 7.04, "r²SCAN-D4": 6.93, "B2GP-PLYP-D3(BJ)": 7.1}, {"member": "Zr(NMe2)4", "ωB97M-V": 6.79, "PBE0-D3(BJ)": 6.61, "r²SCAN-D4": 6.46, "B2GP-PLYP-D3(BJ)": 6.74}], "agreement": {"margin": 0.05, "all methods": {"on_each_member's_sign": {"agree": 3, "disagree": 0}, "on_each_pair's_order": {"agree": 3, "disagree": 0}}, "PBE0-D3(BJ) against ωB97M-V": {"on_each_member's_sign": {"agree": 3, "disagree": 0}, "on_each_pair's_order": {"agree": 3, "disagree": 0}, "mean_difference": -0.197, "mean_absolute_difference_as_percent_of_the_mean_size": 2.9, "mean_absolute_difference_in_changes_between_members_as_percent_of_their_mean_size": 7.0}, "r²SCAN-D4 against ωB97M-V": {"on_each_member's_sign": {"agree": 3, "disagree": 0}, "on_each_pair's_order": {"agree": 3, "disagree": 0}, "mean_difference": -0.233, "mean_absolute_difference_as_percent_of_the_mean_size": 3.5, "mean_absolute_difference_in_changes_between_members_as_percent_of_their_mean_size": 27.1}, "B2GP-PLYP-D3(BJ) against ωB97M-V": {"on_each_member's_sign": {"agree": 3, "disagree": 0}, "on_each_pair's_order": {"agree": 3, "disagree": 0}, "mean_difference": -0.0733, "mean_absolute_difference_as_percent_of_the_mean_size": 1.3, "mean_absolute_difference_in_changes_between_members_as_percent_of_their_mean_size": 16.3}}}, {"quantity": "the adiabatic electron affinity, in eV", "methods_and_checks": ["Single points in PySCF, in a triple-zeta basis with diffuse functions (quadruple zeta for CCSD(T)), on ωB97X-D3(BJ) structures, with a shared spin–orbit shift and, unless the value is vertical, zero-point energy. A member may never have been made. Each ion has the lowest form that any start reached. Other isomers weren't searched for, and may lie lower. The check that follows covers only the members that are marked as within it. On 36 measured adiabatic electron affinities of transition metals' compounds (mostly oxides and carbonyls, with only two halides), ωB97M-V is off by a mean of 0.20 eV (9.8%), which passes the limit of 12% that was set beforehand, as do its trends."], "members": [{"member": "Zr(SiH3)4", "ωB97M-V": 2.63, "PBE0-D3(BJ)": 2.52, "r²SCAN-D4": 2.47, "B2GP-PLYP-D3(BJ)": 2.39, "CCSD(T)": 2.53}, {"member": "Zr(SiH3)(NMe2)3", "ωB97M-V": 0.18, "PBE0-D3(BJ)": 0.15, "r²SCAN-D4": 0.16, "B2GP-PLYP-D3(BJ)": -0.03}, {"member": "Zr(NMe2)4", "note": "In ωB97M-V the anion lies above the neutral and a free electron, so it's at best metastable.", "ωB97M-V": -0.39, "PBE0-D3(BJ)": -0.37, "r²SCAN-D4": -0.34, "B2GP-PLYP-D3(BJ)": -0.56}], "agreement": {"margin": 0.05, "all methods": {"on_each_member's_sign": {"agree": 2, "disagree": 0, "too_close_to_tell": 1}, "on_each_pair's_order": {"agree": 3, "disagree": 0}}, "PBE0-D3(BJ) against ωB97M-V": {"on_each_member's_sign": {"agree": 3, "disagree": 0}, "on_each_pair's_order": {"agree": 3, "disagree": 0}, "mean_difference": -0.04, "mean_absolute_difference_as_percent_of_the_mean_size": 5.0, "mean_absolute_difference_in_changes_between_members_as_percent_of_their_mean_size": 4.3}, "r²SCAN-D4 against ωB97M-V": {"on_each_member's_sign": {"agree": 3, "disagree": 0}, "on_each_pair's_order": {"agree": 3, "disagree": 0}, "mean_difference": -0.0433, "mean_absolute_difference_as_percent_of_the_mean_size": 7.2, "mean_absolute_difference_in_changes_between_members_as_percent_of_their_mean_size": 7.0}, "B2GP-PLYP-D3(BJ) against ωB97M-V": {"on_each_member's_sign": {"agree": 2, "disagree": 0, "too_close_to_tell": 1}, "on_each_pair's_order": {"agree": 3, "disagree": 0}, "mean_difference": -0.207, "mean_absolute_difference_as_percent_of_the_mean_size": 19.4, "mean_absolute_difference_in_changes_between_members_as_percent_of_their_mean_size": 2.3}}}, {"quantity": "the peak of the total cross section for ionisation by electrons, in Å²", "methods_and_checks": ["The binary-encounter-Bethe (BEB) model, on PySCF's Hartree–Fock orbitals with its threshold moved to DFT's ionisation energy, or on G₀W₀'s levels from ωB97X-D3(BJ). Both have core potentials beyond Ne. On 1 measured peak cross section of a transition metal's compound, BEB on Hartree–Fock's levels is off by 0.30 Å² (2.0%), but that is too few to judge."], "members": [{"member": "Zr(SiH3)4", "BEB on Hartree–Fock's levels": 23.6, "BEB on G₀W₀'s levels": 25.3}, {"member": "Zr(SiH3)(NMe2)3", "BEB on Hartree–Fock's levels": 31.7, "BEB on G₀W₀'s levels": 36.6}, {"member": "Zr(NMe2)4", "BEB on Hartree–Fock's levels": 35.9, "BEB on G₀W₀'s levels": 41.2}], "agreement": {"BEB on G₀W₀'s levels against BEB on Hartree–Fock's levels": {"on_each_member's_sign": {"agree": 3, "disagree": 0}, "on_each_pair's_order": {"agree": 3, "disagree": 0}, "mean_difference": 3.97, "mean_absolute_difference_as_percent_of_the_mean_size": 13.0, "mean_absolute_difference_in_changes_between_members_as_percent_of_their_mean_size": 29.3}}}, {"quantity": "the mean static electronic polarisability, in Å³", "methods_and_checks": ["ωB97M-V without its VV10 term, in PySCF, with all electrons in x2c-TZVPPall and diffuse functions. The polarisability is the electronic part alone, from the dipole in small static fields. The check that follows covers only the members that are marked as within it. On 16 measured polarisabilities (of hydrides, halides, three metallocenes and OsO4), ωB97M-V is off by a mean of 0.31 Å³ (3.6%), which passes the limit of 6% that was set beforehand, as do its trends."], "members": [{"member": "Zr(SiH3)4", "ωB97M-V": 28.3}, {"member": "Zr(SiH3)(NMe2)3", "ωB97M-V": 27.8}, {"member": "Zr(NMe2)4", "ωB97M-V": 27.8}]}]}